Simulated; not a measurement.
{"formula": "ZnCO3", "space_group": "R-3c", "property": "the thermal expansion, the Grüneisen parameter, and the volume and bulk modulus when warm", "method": {"name": "quasi-harmonic phonons, starting from the crystal as relaxed in r²SCAN", "program": "The DFT code; the learned potential PET-OMAD; the learned potential PET-MAD; the learned potential PET-OMat", "settings": {"functional": "r2SCAN", "axes": false}, "run_in": "r²SCAN", "by_quantity": ["bulk modulus: r²SCAN, Reuss's bound at 300 K", "Grüneisen parameter: r²SCAN, quasi-harmonic to first order, at 300 K", "heat capacity: r²SCAN, quasi-harmonic to first order, at constant pressure, with the electrons' part, if any, at 300 K", "linear thermal expansion: r²SCAN, quasi-harmonic to first order, at 300 K; a mean over directions", "mean linear thermal expansion: r²SCAN, quasi-harmonic to first order; a mean over directions"], "in_general": "Phonons at a few wavevectors are calculated with the crystal pulled and pushed, after relaxing it in the chosen functional. Grüneisen's relation gives the expansion, at the volume of 0 K. Further anharmonicity and magnetic disorder are left out. For 50 simple crystals at 300 K, PBEsol and r²SCAN were typically 5–10% off measurement, and one time in ten a quarter off (Adachi, 2009; Corruccini and Gniewek, 1961; others). The DFT code gives the forces and stresses. Our own scripts take the compliance and the phonons by finite differences, and sum over the modes. Learned potentials, on structures that they relaxed, usually guide the choice of wavevectors and swelling.", "caveats": ["Learned potentials only chose its wavevectors and screened its stability.", "Here the full approximation takes each frequency as a straight line in the strain. In our test on seven cubic crystals, a fifth to a third of its rise over the first-order value came from that simplification.", "This first-order formula was chosen here over the full quasi-harmonic one because it matched measured expansions better, and this crystal may have been among those compared."]}, "caution": "Some of these results are doubtful; see the notes after them.", "structure": {"cell": {"a": 4.651, "c": 14.962}, "sites": [["Zn", "6b", 0, 0, 0], ["C", "6a", 0, 0, 0.25], ["O", "18e", 0.2763, 0, 0.25]], "relaxed_in": "r²SCAN", "starting_structure": "a measured one from the Crystallography Open Database"}, "values": {"mean_linear_thermal_expansion_at_300_K_by_r²SCAN_in_10⁻⁶/K": 10.6, "mean_linear_thermal_expansion_from_300_to_1000_K_by_r²SCAN_in_10⁻⁶/K": 12.1, "mean_Grüneisen_parameter_at_300_K_by_r²SCAN": 1.45, "thermal_pressure_coefficient_at_300_K_by_r²SCAN_in_MPa/K": 3.99, "Reuss_bulk_modulus_at_300_K_by_r²SCAN_in_GPa": "122.3 (and 130.3 at 0 K without vibrations)", "heat_capacity_at_constant_pressure_at_300_K_by_r²SCAN_in_J/(K·mol_of_atoms)": 15.8, "volume_at_300_K_with_vibrations_by_r²SCAN_in_Å³_per_atom": "9.48 (and 9.34 without them)", "mean_linear_thermal_expansion_at_300_K_in_the_full_quasi-harmonic_approximation_by_r²SCAN_in_10⁻⁶/K": 11.2, "share_of_the_positive_part_of_the_expansion_at_300_K_that_modes_with_a_negative_Grüneisen_parameter_cancel_by_r²SCAN_in_%": 0}, "notes_on_the_results": {"notes": ["Thermal expansion, quasi-harmonic to first order, in the DFT code with r²SCAN. The phonons are frozen waves at one special wavevector, in a supercell of 20 atoms, with the crystal pulled and pushed by up to 0.8%. The wavevectors were chosen by the learned potentials PET-OMAD and PET-MAD, which give 10.7 and 12.2 × 10⁻⁶/K for the mean coefficient, on structures that the potentials relaxed and DFT didn't. In our tests such a set typically missed a denser one's mean coefficient by 1%, and one time in ten by 4%.", "At 300 K the mean linear coefficient is 10.6 × 10⁻⁶/K. The mean coefficient is 5.0 at 100 K, 9.1 at 200 K, 11.4 at 400 K, 11.8 at 500 K, 12.3 at 700 K, 12.7 at 1000 K and 12.8 at 1300 K, and averages 12.1 from 300 to 1000 K. The modes and the stiffness are kept as at 0 K, so a real crystal's coefficient usually rises further when hot.", "At 300 K the coefficient is the mean Grüneisen parameter, 1.45, times the heat capacity, 2.75 J/(K cm³), over three times the bulk modulus, 125.3 GPa by Reuss's bound, all at the volume that zero-point motion gives at 0 K. The first two multiply to the thermal pressure coefficient, by which the pressure rises at fixed volume: 3.99 MPa/K. The full quasi-harmonic approximation, which lets the crystal soften as it swells, gives 11.2 × 10⁻⁶/K, and in insulators tends to overshoot. Here the full approximation takes each frequency as a straight line in the strain. In our test on seven cubic crystals, a fifth to a third of its rise over the first-order value came from that simplification.", "The lowest third of the modes, at 170 cm⁻¹ on average and with 51% of their kinetic energy on Zn, have a Grüneisen parameter of 1.49, and add 5.5 × 10⁻⁶/K to the mean coefficient. For the middle third (390 cm⁻¹, 84% on O) those are 1.69 and 4.9, and for the highest (1119 cm⁻¹, 54% on O) 0.26 and 0.2. In our test, a finer set of wavevectors typically moved such a parameter by under 0.1, but by up to 0.4, and a frequency by up to 6%. Modes with a negative Grüneisen parameter cancel under 1% of what the rest adds.", "Zero-point motion changes the static crystal's volume by +0.94%, and warming to 300 K by a further +0.57%, which makes 9.48 Å³ per atom. That takes the bulk modulus from the static crystal's 130.3 GPa to 122.3. The heat capacity at 300 K is 15.6 J/(K·mol of atoms) at constant volume, and 15.8 at constant pressure.", "The calculated modes' frequencies follow, in cm⁻¹ at the volume of 0 K, with each one's Grüneisen parameter under an even pressure in brackets. At q = (0, 1/2, 1): 110 (0.76), 113 (1.17), 134 (1.79), 136 (1.60), 160 (1.79), 166 (1.69), 213 (1.53), 214 (1.44), 216 (1.85), 239 (1.33), 247 (1.76), 258 (1.93), 300 (1.45), 320 (2.08), 331 (2.55), 341 (1.80), 343 (1.97), 345 (1.33), 706 (0.33), 710 (0.37), 723 (0.39), 729 (0.42), 853 (−0.04), 856 (−0.03), 1090 (0.35), 1092 (0.36), 1411 (0.40), 1439 (0.39), 1469 (0.42), 1526 (0.41). Here q is in the reciprocal axes of the conventional cell.", "In DFT the crystal is stable at the wavevectors that were calculated, near the volume that zero-point motion gives it, and hasn't been tested elsewhere. It is stable throughout the zone in the learned potentials PET-OMAD, PET-MAD and PET-OMat, on structures that the potentials relaxed and DFT didn't. Left out are defects, melting and other changes of phase, and any anharmonicity beyond the modes' shift with strain."], "on_the_method": {"caveats": ["The wavevectors were chosen by the learned potentials PET-OMAD and PET-MAD, which give 10.7 and 12.2 × 10⁻⁶/K for the mean coefficient, on structures that the potentials relaxed and DFT didn't. In our tests such a set typically missed a denser one's mean coefficient by 1%, and one time in ten by 4%.", "For the middle third (390 cm⁻¹, 84% on O) those are 1.69 and 4.9, and for the highest (1119 cm⁻¹, 54% on O) 0.26 and 0.2. In our test, a finer set of wavevectors typically moved such a parameter by under 0.1, but by up to 0.4, and a frequency by up to 6%."]}}, "run_times": {"this_calculation": ["The learned potential PET-OMAD, relaxation, and quasi-harmonic phonons in supercells (10-atom unit cell): 41 s on 4 vCPUs (AMD EPYC).", "The learned potential PET-MAD, relaxation, and quasi-harmonic phonons in supercells (10-atom unit cell): 65 s on 4 vCPUs (AMD EPYC).", "The learned potential PET-OMat, relaxation, and quasi-harmonic phonons in supercells (10-atom unit cell): 42 s on 4 vCPUs (AMD EPYC).", "r²SCAN single point, 30 runs: from 4 s (10 atoms, 245 k-points) to 26 s (20 atoms, 60 k-points) on 4 vCPUs (AMD EPYC), summing to 8.4 min.", "Together these used 43 vCPU-minutes."]}}